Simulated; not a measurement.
{"material": "amorphous Ti₇₇Ba₂₃ oxide", "family": "optical oxide films and glasses", "design": {"base": "Ti", "second": "Ba", "second_percent": 23, "third": null, "third_percent": 0, "fourth": null, "fourth_percent": 0}, "nominal_atomic_percent": {"Ba": 8.3, "O": 63.9, "Ti": 27.8}, "method": "One cell of this glass, which learned potentials quenched from the melt and DFT then relaxed. One cell's values scatter about the glass's. Springs kept the hot anions from pairing. So fast a quench leaves more disorder than a real glass has, and the composition may really crystallise or unmix. VASP then calculated the cells in r²SCAN+rVV10 at one k-point, without spin. A cell counts as relaxed if no force is over 0.15 eV/Å. A learned potential proposes how the ions follow a strain or a field, and directions in which it slides are pinned. That can leave one cell's modulus a fifth too high. The moduli are Voigt's averages, an upper bound. Neighbours are counted within 1.32 times the cation's usual distance to its three nearest anions, and their means are over the cations. The mean bond length averages each kind of bond's median. The formation energy is from the elements' crystals and molecules, whose runs had their own cutoff and k-meshes, with no correction. The electrons' responses are plain r²SCAN's. The spectrum is of independent electrons on a finer mesh, with the empty bands raised by HSE06's shift. Tauc's line is fitted where α is 30,000 to 200,000 per cm, and no gap is given where it ends well below the cells' lowest transitions. The index is at 633 nm, from ε∞ in a finite field, with that spectrum's dispersion.", "check_against_measurements": {"summary": "Against measurements on dense films and bulk glasses of oxides and oxynitrides, this method's mean error, and its root-mean-square error in a change, were: density 1% low and 5% (45 cases); Young's modulus 18% low and 21% (29 cases); index 1% high and 3% (34 cases); dielectric constant κ 3% low and 37% (76 cases); Tauc gap 13% low and 23% (31 cases, and 1 with no value). Over amorphous materials of all sorts, they were 1% high and 2% for 50 bond lengths, and 1% high and 13% for 53 coordination numbers. No formation energy or thermal conductivity was compared.", "properties": {"density": {"bar": "met", "least_change_taken_as_resolved": "12%"}, "Young's modulus": {"bar": "missed, with an error in a change of 21% (23% among films), against a bar of 11% and 64% for predicting no change", "least_change_taken_as_resolved": "26%"}, "refractive index": {"bar": "missed, with an error in a change of 4.1% among films, against a bar of 3.5% and 19% for predicting no change", "least_change_taken_as_resolved": "7%"}, "dielectric constant κ": {"bar": "missed, with an error in a change of 37% (45% among films), against a bar of 15% and 90% for predicting no change", "least_change_taken_as_resolved": "57%"}, "Tauc gap": {"bar": "missed, with an error in a change of 23%, against a bar of 9% and 39% for predicting no change", "least_change_taken_as_resolved": "26%"}, "mean bond length": {"bar": "missed, with an error in a change of 2.7% among films, against a bar of 2% and 22% for predicting no change", "least_change_taken_as_resolved": "4%"}, "mean coordination number": {"bar": "missed, with an error in a change of 13% (15% among films), against a bar of 10% and 69% for predicting no change", "least_change_taken_as_resolved": "17%"}}}, "atoms_in_the_cell": {"Ba": 8, "O": 64, "Ti": 28}, "density_g_per_cm3": 4.28, "youngs_modulus_gpa": 98.322, "mean_coordination": 6.222, "mean_bond_length_angstrom": 2.209, "formation_energy_ev_per_atom": -3.37, "static_dielectric_constant": 21.538, "refractive_index": 2.179, "tauc_gap_ev": 4.363, "bulk_modulus_gpa": 93.462, "shear_modulus_gpa": 37.112, "electronic_dielectric_constant": 4.512, "hse06_gap_between_levels_at_gamma_ev": 4.439, "failures": [], "structure_from_the_learned_potential": {"cubic_cell_side_angstrom": 11.042, "positions_angstrom": {"Ba": [[2.387, 9.744, 0.301], [7.984, 6.52, 8.02], [0.057, 9.028, 6.37], [8.572, 2.362, 8.538], [6.242, 8.573, 0.59], [8.824, 3.072, 2.383], [4.323, 3.768, 7.682], [1.661, 2.784, 0.552]], "O": [[4.295, 4.808, 1.99], [3.93, 9.751, 2.48], [7.072, 9.939, 5.201], [4.267, 4.14, 10.389], [6.13, 1.874, 9.617], [2.435, 7.359, 2.4], [6.065, 9.545, 8.679], [9.375, 4.836, 4.116], [5.21, 10.917, 10.703], [9.05, 8.612, 3.942], [8.773, 9.247, 7.614], [6.542, 4.509, 8.816], [3.906, 1.056, 8.002], [8.258, 1.241, 10.963], [3.652, 7.022, 7.402], [6.592, 8.884, 3.062], [0.816, 8.268, 9.262], [9.426, 2.531, 5.779], [10.719, 6.986, 3.15], [6.113, 2.863, 5.841], [0.554, 3.847, 6.131], [1.467, 4.705, 3.197], [4.95, 1.305, 1.956], [4.743, 0.762, 4.762], [5.227, 5.581, 5.807], [6.322, 8.032, 6.649], [2.843, 4.845, 5.473], [10.647, 1.202, 1.438], [1.99, 5.357, 0.591], [10.493, 5.062, 1.326], [9.531, 6.837, 10.077], [6.289, 3.016, 0.95], [3.48, 2.76, 3.507], [1.871, 10.689, 7.184], [0.578, 2.276, 3.846], [0.875, 9.558, 2.922], [7.887, 4.656, 6.324], [2.583, 10.475, 4.503], [1.764, 0.732, 10.024], [10.883, 0.193, 4.964], [1.557, 5.779, 8.353], [8.278, 4.316, 10.833], [9.627, 10.622, 2.728], [10.966, 3.851, 9.904], [4.434, 9.877, 6.455], [3.378, 7.153, 10.447], [0.046, 1.516, 7.675], [7.326, 10.886, 1.609], [3.347, 9.083, 8.853], [7.26, 6.548, 4.374], [2.043, 3.043, 8.573], [4.458, 7.715, 4.366], [2.246, 1.919, 5.846], [6.748, 0.56, 7.283], [7.553, 1.029, 4.003], [9.84, 6.603, 5.945], [2.115, 0.73, 2.237], [10.259, 10.288, 10.397], [9.885, 4.627, 7.827], [0.371, 7.926, 0.885], [6.443, 3.832, 3.46], [2.097, 7.682, 5.13], [9.073, 8.891, 0.995], [5.833, 6.048, 0.094]], "Ti": [[9.884, 5.093, 10.701], [3.136, 0.216, 6.042], [9.748, 4.364, 5.926], [5.054, 3.277, 2.475], [0.09, 1.78, 5.839], [1.813, 1.186, 8.379], [6.327, 4.399, 10.536], [2.387, 7.365, 8.965], [0.685, 4.238, 8.156], [3.728, 0.419, 3.086], [6.575, 4.677, 5.133], [5.385, 0.434, 8.863], [7.854, 10.287, 3.404], [9.233, 6.677, 4.315], [9.319, 11.03, 0.743], [7.221, 9.713, 7.091], [10.42, 8.404, 10.526], [3.85, 5.543, 0.34], [10.325, 8.687, 2.464], [0.402, 0.511, 3.103], [3.478, 6.502, 5.6], [4.632, 8.679, 7.686], [1.059, 5.998, 2.052], [2.733, 8.612, 3.611], [2.076, 3.451, 4.453], [6.389, 1.159, 5.418], [6.242, 8.073, 4.658], [6.336, 1.138, 0.493]]}}, "structure_relaxed_by_dft": {"cubic_cell_side_angstrom": 11.034, "positions_angstrom": {"Ba": [[2.394, 9.728, 0.293], [7.986, 6.509, 8.01], [0.07, 9.012, 6.371], [8.553, 2.396, 8.516], [6.257, 8.586, 0.575], [8.802, 3.076, 2.371], [4.318, 3.772, 7.67], [1.653, 2.774, 0.543]], "O": [[4.269, 4.792, 2.001], [3.926, 9.74, 2.477], [7.092, 9.934, 5.213], [4.259, 4.152, 10.385], [6.101, 1.899, 9.606], [2.432, 7.339, 2.403], [6.062, 9.54, 8.681], [9.318, 4.833, 4.109], [5.213, 10.914, 10.687], [9.046, 8.608, 3.937], [8.782, 9.219, 7.627], [6.533, 4.526, 8.813], [3.905, 1.06, 7.984], [8.239, 1.231, 10.91], [3.666, 7.0, 7.406], [6.588, 8.902, 3.066], [0.811, 8.246, 9.263], [9.404, 2.53, 5.766], [10.71, 6.976, 3.145], [6.115, 2.862, 5.835], [0.545, 3.834, 6.105], [1.473, 4.7, 3.21], [4.941, 1.3, 1.953], [4.755, 0.749, 4.761], [5.232, 5.58, 5.783], [6.329, 8.028, 6.653], [2.837, 4.833, 5.503], [10.623, 1.228, 1.438], [1.98, 5.354, 0.587], [10.486, 5.039, 1.338], [9.507, 6.832, 10.076], [6.277, 3.013, 0.95], [3.484, 2.745, 3.53], [1.878, 10.67, 7.178], [0.58, 2.267, 3.85], [0.887, 9.543, 2.915], [7.885, 4.644, 6.335], [2.59, 10.465, 4.504], [1.765, 0.725, 10.008], [10.866, 0.18, 4.947], [1.577, 5.76, 8.35], [8.269, 4.312, 10.833], [9.634, 10.6, 2.714], [10.948, 3.863, 9.894], [4.431, 9.855, 6.451], [3.38, 7.156, 10.453], [0.029, 1.505, 7.661], [7.334, 10.912, 1.614], [3.335, 9.068, 8.842], [7.259, 6.562, 4.386], [2.034, 3.033, 8.564], [4.455, 7.711, 4.359], [2.245, 1.916, 5.856], [6.751, 0.561, 7.283], [7.549, 1.03, 3.997], [9.849, 6.591, 5.932], [2.11, 0.727, 2.24], [10.272, 10.285, 10.402], [9.89, 4.637, 7.804], [0.362, 7.917, 0.886], [6.443, 3.851, 3.442], [2.109, 7.683, 5.138], [9.055, 8.887, 0.988], [5.826, 6.049, 0.107]], "Ti": [[9.871, 5.093, 10.707], [3.14, 0.226, 6.044], [9.746, 4.381, 5.905], [5.041, 3.267, 2.486], [0.053, 1.774, 5.82], [1.797, 1.179, 8.359], [6.308, 4.404, 10.534], [2.394, 7.359, 8.964], [0.685, 4.233, 8.149], [3.728, 0.421, 3.091], [6.585, 4.663, 5.126], [5.385, 0.448, 8.851], [7.853, 10.268, 3.409], [9.231, 6.681, 4.301], [9.312, 0.006, 0.73], [7.228, 9.704, 7.098], [10.4, 8.397, 10.518], [3.844, 5.547, 0.355], [10.325, 8.684, 2.444], [0.398, 0.504, 3.097], [3.48, 6.493, 5.601], [4.638, 8.665, 7.683], [1.064, 5.988, 2.052], [2.739, 8.61, 3.605], [2.07, 3.447, 4.47], [6.402, 1.156, 5.413], [6.237, 8.073, 4.668], [6.335, 1.143, 0.486]]}}, "run_times": ["melt and quench on the learned potential PET-MAD-S 1.6 (with VASP's single points, to correct its pressure), 6 runs (100 to 102 atoms): 5,471 to 10,446 s each on 4 vCPUs (AMD EPYC, Intel Xeon).", "r²SCAN+rVV10 relaxation in VASP, 6 runs (100 to 102 atoms): 518 to 841 s each on 16 vCPUs (AMD EPYC, Intel Xeon).", "r²SCAN response to a field in VASP, 4 runs (100 to 102 atoms): 1,205 to 2,543 s each on 16 vCPUs (AMD EPYC, Intel Xeon).", "r²SCAN+rVV10 force constants in VASP, 4 runs (100 to 102 atoms): 703 to 1,462 s each on 16 vCPUs (AMD EPYC, Intel Xeon).", "r²SCAN+rVV10 elastic constants in VASP, 6 runs (100 to 102 atoms): 1,264 to 3,909 s each on 16 vCPUs (AMD EPYC, Intel Xeon).", "HSE06 levels in VASP, 4 runs (100 to 102 atoms): 213 to 497 s each on 16 vCPUs (AMD EPYC, Intel Xeon).", "r²SCAN optical spectrum in VASP, 4 runs (100 to 102 atoms): 766 to 1,195 s each on 16 vCPUs (AMD EPYC, Intel Xeon)."]}